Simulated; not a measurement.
{"formula": "C26H34N8NiO6S2", "space_group": "P-1", "property": "magnetic ground state among collinear orders", "method": {"name": "r²SCAN+rVV10", "program": "dft", "known_error": "On insulators without a U in our tests, it told rightly whether a magnet has a net moment or is an antiferromagnet in 124 of 135, missed measured ordered moments by 0.4 μB on average, and gave an order to 9 of 22 that really have none. Its competing phases and elements may have used any of our builds. Put on one zero, their energies agreed within 0.13 meV per atom in nine of ten, but about one magnetic run in fifty ended in another state."}, "notes": ["The moments are spins alone, and a site's is that within a sphere whose radius is about 0.4 of its atom's shortest bond.", "A label such as N3 counts that element's sites, in the structure's order.", "Without a U, the gap in r²SCAN+rVV10 of a compound with moments on an open d shell can be several times too narrow."], "caution": "Some of these results are doubtful; see the notes after them.", "values": {"magnetic_order": "ferromagnetic", "kind_of_order_is_decided_in_this_method": false, "net_moment_μB_per_formula_unit": 2.0, "magnetisation_T": 0.032, "site_moments_μB": {"N3": 0.04, "Ni": 1.63, "O1": 0.04}, "list_of_orders": [{"order": "spins opposed in all of the Ni–Ni pairs at 7.10 Å, all at 9.71 Å and none at 11.23 Å", "energy_meV_per_magnetic_atom": -0.1}, {"order": "spins opposed in all of the Ni–Ni pairs at 7.10 Å, none at 9.71 Å and none at 11.23 Å", "energy_meV_per_magnetic_atom": -0.1}, {"order": "spins opposed in all of the Ni–Ni pairs at 7.10 Å, all at 9.71 Å and all at 11.23 Å", "energy_meV_per_magnetic_atom": 0.0}, {"order": "spins opposed in all of the Ni–Ni pairs at 7.10 Å, none at 9.71 Å and all at 11.23 Å", "energy_meV_per_magnetic_atom": 0.0}, {"order": "parallel spins", "energy_meV_per_magnetic_atom": 0}]}, "structure": {"cell": {"a": 7.095, "b": 9.708, "c": 11.229, "alpha": 96.5, "beta": 106.57, "gamma": 98.95}, "sites": [["N", "2i", 0.1095, 0.3685, 0.2178], ["N", "2i", 0.1622, 0.1623, 0.9435], ["N", "2i", 0.2359, 0.897, 0.0278], ["N", "2i", 0.3722, 0.775, 0.5552], ["H", "2i", 0.0443, 0.6369, 0.647], ["H", "2i", 0.0206, 0.6417, 0.9742], ["H", "2i", 0.0492, 0.4924, 0.8772], ["H", "2i", 0.087, 0.5338, 0.3482], ["H", "2i", 0.1063, 0.2583, 0.2106], ["H", "2i", 0.0993, 0.1455, 0.4136], ["H", "2i", 0.2238, 0.4068, 0.4152], ["H", "2i", 0.2092, 1.003, 0.5793], ["H", "2i", 0.2203, 0.8835, 0.8392], ["H", "2i", 0.3026, 0.6477, 0.8115], ["H", "2i", 0.3096, 0.5457, 0.2031], ["H", "2i", 0.3179, 0.381, 0.1173], ["H", "2i", 0.3692, 0.6446, 0.973], ["H", "2i", 0.4252, 0.4181, 0.2849], ["H", "2i", 0.4301, 0.7477, 0.3335], ["H", "2i", 0.4449, 0.8065, 0.1443], ["H", "2i", 0.4611, 0.8834, 0.9402], ["Ni", "1a", 0, 0, 0], ["C", "2i", 0.0572, 0.6066, 0.8892], ["C", "2i", 0.0926, 0.4217, 0.3429], ["C", "2i", 0.1674, 0.0561, 0.3952], ["C", "2i", 0.1859, 0.0223, 0.2732], ["C", "2i", 0.1925, 0.2225, 0.8632], ["C", "2i", 0.2271, 0.9766, 0.4874], ["C", "2i", 0.265, 0.6813, 0.8964], ["C", "2i", 0.2844, 0.9075, 0.252], ["C", "2i", 0.3008, 0.843, 0.9214], ["C", "2i", 0.3055, 0.4334, 0.2049], ["C", "2i", 0.3137, 0.8609, 0.4621], ["C", "2i", 0.3263, 0.8683, 0.1355], ["C", "2i", 0.349, 0.8307, 0.3474], ["O", "2i", 0.1203, 0.0941, 0.186], ["O", "2i", 0.3403, 0.8021, 0.6574], ["O", "2i", 0.4514, 0.6744, 0.531], ["S", "2i", 0.2367, 0.3072, 0.7541]], "relaxed_in": "r²SCAN+rVV10", "starting_structure": "a measured one from the Crystallography Open Database"}, "ground_state": {"method": "r²SCAN+rVV10", "program": "dft", "energy_above_hull_meV_per_atom": 272}, "notes_on_the_results": {"notes": ["By their coarse meshes of k-points, the list's energies can be several meV off.", "Its volume ends 7% smaller than in the measured structure from which it began. The calculation leaves out thermal and zero-point expansion.", "The magnetic order is undecided, since the lowest states are too close to rank with confidence. One of them has opposed spins and no net moment, and the values are for another. The spins lie 7.1 Å or more apart and hardly couple, so they would be paramagnetic at all but the lowest temperatures.", "No state is clearly lower than this one, of those found from nine collinear starts. The list's distances and energies, per Ni, are from rougher runs with fewer k-points, on the structure relaxed from parallel spins. With the full k-points, and relaxed only where that promised a gain, the best other state lies 0.1 meV per Ni lower. That is so slight that parallel spins are shown by convention. The list leaves out further states, from 0.0 up.", "Removing the spin costs 1.6 eV with no atom moved, so that wasn't relaxed."]}}